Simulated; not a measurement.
{"formula": "YScAl2", "space_group": "P4/mmm", "property": "relaxed structure and formation energy", "method": {"name": "r²SCAN", "program": "dft", "known_error": "On alloys and other crystals with few anions or none in our tests, it missed measured formation enthalpies by 0.05 eV per atom and volumes by 1.5% on average. Its competing phases and elements may have used any of our builds. Put on one zero, their energies agreed within 0.13 meV per atom in nine of ten, but about one magnetic run in fifty ended in another state."}, "notes": ["A learned potential took the relaxation's first steps, and DFT finished it. No distortion of lower symmetry was looked for, except any that an order of spins or orbitals brings, so the crystal may be unstable against one.", "The hull is built from a list of measured and predicted phases of these elements, in the same method. Most of those were relaxed by a learned potential and then loosely by DFT, which in a few left the potential's cell as it was.", "In our tests the cohesive energies of 22 transition metals missed by 0.4 eV per atom on average, and a compound carries its elements' errors in proportion.", "The states at the Fermi level are averaged over about 0.1 eV.", "The formation energy is relative to hcp Y (ferromagnetic in r²SCAN, unlike the real metal; the moments lower that metal by about 40 meV per Y atom), hcp Sc (ferromagnetic in r²SCAN, unlike the real metal; the moments lower that metal by about 40 meV per Sc atom) and fcc Al."], "values": {"formation_energy_eV_per_atom": -0.415, "energy_above_hull_meV_per_atom": 69, "cohesive_energy_eV_per_atom": 4.25, "band_gap_eV": 0.0, "states_at_fermi_level_per_eV_per_atom": 0.36, "unenhanced_sommerfeld_coefficient_mJ_per_K2_per_mol_of_atoms": 0.86, "density_g_per_cm3": 3.65, "volume_Å3_per_atom": 21.35, "magnetic_order": "none", "dimensions_of_bonding": 3, "is_polar": false, "nearest_neighbours_Å": {"Sc–Al": 3.03, "Y–Al": 3.03}, "neighbours": {"Y": "8 Al at 3.03 Å, 4 Sc at 3.47 Å and 2 Y at 3.54 Å", "Sc": "8 Al at 3.03 Å, 4 Y at 3.47 Å and 2 Sc at 3.54 Å", "Al": "4 Y at 3.03 Å and 4 Sc at 3.03 Å"}, "shortest_distances_of_other_pairs_Å": {"Al–Al": 3.47}, "lowest_mixture_of_other_formulas": [{"formula": "Y2ScAl3", "space_group": "P6_3/mmc", "share_of_atoms": 0.75, "formation_energy_eV_per_atom": -0.486, "structure_is_from": "our own calculations"}, {"formula": "ScAl", "space_group": "Pbam", "share_of_atoms": 0.25, "formation_energy_eV_per_atom": -0.479, "structure_is_from": "OQMD"}], "energy_above_that_mixture_meV_per_atom": 69}, "structure": {"cell": {"a": 4.908, "c": 3.544}, "sites": [["Y", "1a", 0, 0, 0], ["Sc", "1c", 0.5, 0.5, 0], ["Al", "2e", 0, 0.5, 0.5]], "relaxed_in": "r²SCAN", "before_relaxation": {"source": "a calculated one from the Alexandria database", "space_group": "P4/mmm", "cell": {"a": 4.869, "c": 3.619}, "sites": [["Y", "1a", 0, 0, 0], ["Sc", "1c", 0.5, 0.5, 0], ["Al", "2e", 0, 0.5, 0.5]]}}, "notes_on_the_results": {"notes": ["Another structure of this formula, one from Alexandria in space group P4/mmm too but with its atoms arranged differently, lies 34 meV per atom below the crystal. That structure has a formation energy of −0.449 eV per atom and 21.2 Å³ per atom, and is listed with 4 atoms in its primitive cell. On its own mesh of k-points, that structure's gap is zero in r²SCAN.", "No lower state came from starting with parallel or opposed spins."]}, "run_times": {"relaxation_and_ground_state": ["The learned potential PET-MAD, first guess at the structure, which DFT may not use (4 atoms): 14 s on 4 vCPUs (Intel Xeon).", "r²SCAN single point, 11 runs: from 5 s (4 atoms, 360 k-points, light settings) to 17 s (8 atoms, 192 k-points, spin-polarised, light settings) on 4 vCPUs (Intel Xeon), summing to 1.9 min.", "r²SCAN relaxation (4 atoms, 432 k-points, 5 steps): 10 s on 4 vCPUs (Intel Xeon).", "r²SCAN relaxation (4 atoms, 2,400 k-points, 4 steps): 10 s on 16 vCPUs (Intel Xeon).", "r²SCAN single point with band energies (4 atoms, 504 k-points, bands at 249 k-points): 11 s on 4 vCPUs (Intel Xeon).", "Together these used 12 vCPU-minutes."]}}